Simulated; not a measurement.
{"material": "amorphous Ta₅₀Ti₂₆Hf₂₄ oxide", "family": "amorphous high-κ oxides", "design": {"base": "Ta", "second": "Ti", "second_percent": 26, "third": "Hf", "third_percent": 24, "fourth": null, "fourth_percent": 0, "nitrogen": 0}, "nominal_atomic_percent": {"Hf": 7.38, "O": 69.23, "Ta": 15.38, "Ti": 8.0}, "method": "One cell of this glass, which learned potentials quenched from the melt and DFT then relaxed. One cell's values scatter about the glass's. Springs kept the hot anions from pairing. So fast a quench leaves more disorder than a real glass has, and the composition may really crystallise or unmix. VASP then calculated the cells in r²SCAN+rVV10 at one k-point, without spin. A cell counts as relaxed if no force is over 0.15 eV/Å. A learned potential proposes how the ions follow a strain or a field, and directions in which it slides are pinned. That can leave one cell's modulus a fifth too high. The moduli are Voigt's averages, an upper bound. Neighbours are counted within 1.32 times the cation's usual distance to its three nearest anions, and their means are over the cations. The mean bond length averages each kind of bond's median. The formation energy is from the elements' crystals and molecules, whose runs had their own cutoff and k-meshes, with no correction. The electrons' responses are plain r²SCAN's. The spectrum is of independent electrons on a finer mesh, with the empty bands raised by HSE06's shift. Tauc's line is fitted where α is 30,000 to 200,000 per cm, and no gap is given where it ends well below the cells' lowest transitions. The index is at 633 nm, from ε∞ in a finite field, with that spectrum's dispersion.", "check_against_measurements": {"summary": "Against measurements on dense films and bulk glasses of oxides and oxynitrides, this method's mean error, and its root-mean-square error in a change, were: density 1% low and 5% (45 cases); Young's modulus 18% low and 21% (29 cases); index 1% high and 3% (34 cases); dielectric constant κ 3% low and 37% (76 cases); Tauc gap 13% low and 23% (31 cases, and 1 with no value). Over amorphous materials of all sorts, they were 1% high and 2% for 50 bond lengths, and 1% high and 13% for 53 coordination numbers. No formation energy or thermal conductivity was compared.", "properties": {"density": {"bar": "met", "least_change_taken_as_resolved": "12%"}, "Young's modulus": {"bar": "missed, with an error in a change of 21% (23% among films), against a bar of 11% and 64% for predicting no change", "least_change_taken_as_resolved": "26%"}, "refractive index": {"bar": "missed, with an error in a change of 4.1% among films, against a bar of 3.5% and 19% for predicting no change", "least_change_taken_as_resolved": "7%"}, "dielectric constant κ": {"bar": "missed, with an error in a change of 37% (45% among films), against a bar of 15% and 90% for predicting no change", "least_change_taken_as_resolved": "57%"}, "Tauc gap": {"bar": "missed, with an error in a change of 23%, against a bar of 9% and 39% for predicting no change", "least_change_taken_as_resolved": "26%"}, "mean bond length": {"bar": "missed, with an error in a change of 2.7% among films, against a bar of 2% and 22% for predicting no change", "least_change_taken_as_resolved": "4%"}, "mean coordination number": {"bar": "missed, with an error in a change of 13% (15% among films), against a bar of 10% and 69% for predicting no change", "least_change_taken_as_resolved": "17%"}}}, "atoms_in_the_cell": {"Hf": 7, "O": 70, "Ta": 16, "Ti": 8}, "density_g_per_cm3": 7.349, "mean_coordination": 5.774, "mean_bond_length_angstrom": 1.993, "formation_energy_ev_per_atom": -3.242, "static_dielectric_constant": 22.043, "refractive_index": 2.185, "tauc_gap_ev": 4.501, "electronic_dielectric_constant": 4.571, "hse06_gap_between_levels_at_gamma_ev": 4.34, "failures": ["It gave no elastic constants. They came out unstable, which this method's noise can cause."], "structure_from_the_learned_potential": {"cubic_cell_side_angstrom": 10.886, "positions_angstrom": {"Hf": [[7.682, 8.165, 3.118], [0.718, 7.22, 2.568], [6.419, 0.111, 3.629], [7.057, 8.515, 9.967], [9.491, 0.597, 2.725], [8.163, 4.458, 9.017], [4.568, 4.932, 9.358]], "O": [[0.386, 9.126, 1.844], [9.708, 7.687, 6.468], [8.128, 6.672, 4.497], [8.126, 9.044, 8.191], [3.949, 5.042, 7.431], [1.029, 3.791, 0.508], [5.547, 6.805, 9.892], [3.826, 2.577, 6.075], [6.838, 5.409, 6.158], [8.326, 0.583, 6.478], [4.878, 4.719, 0.513], [10.343, 10.611, 4.294], [5.174, 9.387, 10.112], [8.16, 4.026, 4.483], [9.143, 7.815, 10.11], [0.153, 9.497, 9.629], [0.436, 6.473, 0.597], [9.471, 4.651, 1.735], [3.503, 8.165, 8.409], [4.573, 7.431, 1.176], [5.813, 0.081, 5.514], [10.76, 10.018, 7.175], [8.197, 1.959, 1.563], [0.815, 5.226, 3.176], [0.553, 7.065, 8.194], [6.628, 1.856, 10.281], [0.754, 1.626, 7.412], [6.857, 4.599, 2.388], [1.626, 3.607, 5.639], [7.369, 10.412, 10.511], [7.533, 9.285, 4.887], [2.017, 8.583, 6.312], [2.29, 6.024, 5.562], [8.5, 6.309, 8.073], [2.957, 3.676, 9.787], [3.702, 10.637, 6.756], [7.93, 1.502, 3.975], [5.746, 8.707, 7.103], [10.051, 0.39, 0.731], [10.027, 5.285, 9.939], [7.615, 5.417, 10.858], [6.252, 4.147, 8.84], [10.577, 5.306, 5.978], [1.492, 0.817, 9.921], [1.872, 0.694, 4.802], [8.102, 10.116, 2.526], [2.753, 6.225, 10.054], [8.932, 3.805, 7.106], [4.738, 1.141, 3.235], [6.456, 2.439, 6.367], [2.501, 9.145, 0.117], [0.276, 7.728, 4.404], [0.807, 4.218, 8.369], [5.817, 9.269, 2.797], [9.394, 0.674, 9.021], [10.301, 2.527, 2.96], [2.387, 2.776, 2.962], [3.235, 9.814, 3.101], [5.978, 6.77, 3.107], [1.708, 0.628, 1.694], [4.305, 8.04, 5.002], [9.008, 2.945, 9.974], [4.233, 1.528, 8.689], [4.778, 4.774, 4.528], [6.205, 0.236, 8.056], [9.431, 7.299, 2.254], [7.338, 7.645, 0.966], [10.193, 2.126, 5.538], [2.658, 7.171, 2.771], [4.182, 1.022, 0.211]], "Ta": [[8.721, 5.91, 6.209], [3.417, 4.483, 5.78], [7.166, 9.87, 6.67], [8.438, 1.3, 10.605], [10.013, 8.254, 8.385], [2.871, 0.823, 3.219], [1.114, 5.116, 10.03], [3.762, 7.992, 10.229], [0.878, 7.168, 6.045], [4.909, 1.278, 6.838], [9.262, 6.337, 0.588], [0.165, 3.458, 6.714], [5.991, 6.013, 1.128], [4.185, 8.171, 3.169], [0.826, 3.614, 2.387], [0.922, 10.213, 0.495]], "Ti": [[3.861, 8.849, 6.693], [3.033, 1.86, 10.028], [6.577, 5.284, 4.365], [0.247, 0.432, 5.685], [0.155, 0.332, 8.59], [5.588, 0.465, 9.891], [8.138, 2.261, 5.798], [8.371, 3.543, 2.642]]}}, "structure_relaxed_by_dft": {"cubic_cell_side_angstrom": 10.847, "positions_angstrom": {"Hf": [[7.65, 8.132, 3.069], [0.68, 7.227, 2.56], [6.43, 0.115, 3.597], [7.023, 8.445, 9.875], [9.523, 0.559, 2.768], [8.121, 4.391, 8.984], [4.556, 4.923, 9.287]], "O": [[0.368, 9.174, 1.932], [9.634, 7.673, 6.47], [8.077, 6.64, 4.466], [8.107, 9.015, 8.152], [3.934, 4.927, 7.363], [1.026, 3.77, 0.528], [5.517, 6.779, 9.809], [3.829, 2.528, 5.91], [6.785, 5.355, 6.115], [8.302, 0.549, 6.482], [4.853, 4.674, 0.483], [10.337, 10.525, 4.352], [5.147, 9.35, 10.063], [8.144, 3.982, 4.476], [9.11, 7.788, 10.06], [0.161, 9.496, 9.656], [0.434, 6.456, 0.588], [9.439, 4.617, 1.716], [3.421, 8.133, 8.362], [4.539, 7.381, 1.155], [5.773, 0.07, 5.481], [10.738, 9.962, 7.209], [8.147, 1.909, 1.616], [0.79, 5.233, 3.162], [0.549, 7.065, 8.148], [6.581, 1.833, 10.299], [0.785, 1.616, 7.403], [6.845, 4.586, 2.38], [1.599, 3.592, 5.554], [7.34, 10.344, 10.462], [7.48, 9.234, 4.854], [1.98, 8.63, 6.202], [2.287, 6.026, 5.584], [8.359, 6.244, 8.044], [2.913, 3.712, 9.751], [3.682, 10.597, 6.792], [7.962, 1.453, 3.994], [5.716, 8.643, 7.123], [10.026, 0.406, 0.748], [9.985, 5.251, 9.876], [7.575, 5.372, 10.803], [6.213, 4.067, 8.812], [10.52, 5.295, 5.986], [1.477, 0.841, 9.925], [1.924, 0.714, 4.788], [8.118, 10.065, 2.518], [2.737, 6.219, 10.014], [8.907, 3.735, 7.092], [4.797, 1.195, 3.185], [6.447, 2.422, 6.365], [2.488, 9.117, 0.156], [0.195, 7.673, 4.397], [0.801, 4.182, 8.329], [5.816, 9.254, 2.733], [9.343, 0.686, 8.991], [10.283, 2.506, 2.964], [2.457, 2.843, 2.988], [3.262, 9.841, 3.042], [5.937, 6.752, 3.081], [1.697, 0.721, 1.718], [4.31, 8.043, 4.964], [8.955, 2.912, 10.001], [4.213, 1.596, 8.64], [4.741, 4.769, 4.431], [6.179, 0.229, 8.023], [9.385, 7.275, 2.221], [7.293, 7.591, 0.93], [10.187, 2.073, 5.531], [2.621, 7.191, 2.774], [4.132, 1.018, 0.195]], "Ta": [[8.664, 5.903, 6.192], [3.389, 4.441, 5.69], [7.121, 9.821, 6.633], [8.401, 1.251, 10.615], [9.999, 8.3, 8.371], [2.927, 0.892, 3.203], [1.129, 5.083, 9.997], [3.742, 7.974, 10.186], [0.868, 7.168, 6.032], [4.89, 1.286, 6.804], [9.226, 6.292, 0.56], [0.157, 3.451, 6.677], [5.967, 5.959, 1.123], [4.176, 8.172, 3.125], [0.85, 3.607, 2.405], [0.946, 10.214, 0.542]], "Ti": [[3.837, 8.816, 6.666], [3.009, 1.889, 9.981], [6.544, 5.259, 4.326], [0.339, 0.399, 5.693], [0.156, 0.365, 8.594], [5.562, 0.459, 9.845], [8.136, 2.223, 5.804], [8.366, 3.505, 2.646]]}}, "run_times": ["melt and quench on the learned potential PET-MAD-S 1.6 (with VASP's single points, to correct its pressure), 6 runs (101 to 104 atoms): 5,387 to 11,452 s each on 4 vCPUs (AMD EPYC, Intel Xeon).", "r²SCAN+rVV10 relaxation in VASP, 6 runs (101 to 104 atoms): 2,094 to 12,176 s each on 16 vCPUs (AMD EPYC, Intel Xeon).", "r²SCAN response to a field in VASP, 4 runs (101 to 104 atoms): 1,312 to 2,455 s each on 16 vCPUs (AMD EPYC, Intel Xeon).", "r²SCAN+rVV10 force constants in VASP, 4 runs (101 to 104 atoms): 711 to 1,187 s each on 16 vCPUs (AMD EPYC, Intel Xeon).", "r²SCAN+rVV10 elastic constants in VASP, with no result: 1,483 s on 16 vCPUs (AMD EPYC).", "HSE06 levels in VASP, 4 runs (101 to 104 atoms): 214 to 372 s each on 16 vCPUs (AMD EPYC, Intel Xeon).", "r²SCAN optical spectrum in VASP, 4 runs (101 to 104 atoms): 605 to 977 s each on 16 vCPUs (AMD EPYC, Intel Xeon).", "r²SCAN response to a field in VASP (again, by damped steps, as the Born charges had missed their sum rule) (104 atoms): 4,274 s on 16 vCPUs (AMD EPYC).", "r²SCAN+rVV10 elastic constants in VASP, 4 runs (104 atoms): 941 to 1,856 s each on 16 vCPUs (AMD EPYC, Intel Xeon)."]}